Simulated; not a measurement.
{"formula": "C36H24N6O8S4Zn2", "space_group": "P-1", "property": "orbital make-up of the electronic states", "method": {"name": "r²SCAN+rVV10, with Löwdin's projections of the states", "program": "our DFT code", "known_error": "In our tests on 61 crystals, our DFT code and VASP agreed within 0.05 eV on a centre and 1 point on a share nine times in ten, but another choice of orbitals often changes a share by 10 to 60% of itself, and typically moves a centre by 0.1 eV, or by 0.3 for an early metal's d and 0.7 for a metal's p."}, "notes": ["Our DFT code projects the states on free atoms' orbitals, made orthogonal by Löwdin's method, and our own script averages over energy, so counts and shares are approximate.", "A shell's centre is the mean energy of the middle 80% of its filled states, over all its element's atoms, and its marks are the means around their 10% and 90% points. Its count includes its share of the bonds, so a formally empty shell has one too.", "In our tests against measurement (in arXiv:1505.05245 and arXiv:2007.11150), r²SCAN put the d states of Zn and Cd 1.6 to 3.2 eV too high.", "Energies are from the valence-band top, and states are counted down to −12 eV, or −17 for Zn 3d. A shell may have gaps between its marks, so its centre is a mean and needn't be a level. Weight in a distant band can pull a mark far out, and the centre too.", "The shares of the highest filled and the lowest empty state are means over any states that are degenerate with them. Those within 0.3 eV can differ, since a flatter band nearby can outweigh that state.", "The rest of the states lies in shells that aren't named, such as most elements' outer s, or in no orbital, as between the atoms. Most metals' empty p shells aren't projected on, so their neighbours' counts and shares take in part of that weight.", "The remaining notes are on the crystal's structure and ground state.", "The gap in r²SCAN+rVV10 is typically 20 to 30% too narrow, by our tests."], "caution": "Some of these results are doubtful; see the notes after them.", "structure": {"cell": {"a": 7.982, "b": 10.317, "c": 12.02, "alpha": 68.58, "beta": 76.69, "gamma": 82.31}, "sites": [["N", "2i", -0.0031, 0.4027, 0.2179], ["N", "2i", 0.275, 0.964, 0.8079], ["N", "2i", 0.3251, 0.6217, 0.5181], ["H", "2i", 0.0296, 0.1557, 0.4517], ["H", "2i", 0.0461, 0.7519, 0.0225], ["H", "2i", 0.0591, 0.8689, 0.3207], ["H", "2i", 0.0615, 0.0776, 0.8647], ["H", "2i", 0.1755, 0.027, 0.4131], ["H", "2i", 0.1391, 0.3761, 0.4708], ["H", "2i", 0.1849, 0.5487, 0.2592], ["H", "2i", 0.2382, 0.3022, 0.2184], ["H", "2i", 0.2811, 0.5972, 0.9559], ["H", "2i", 0.3714, 0.8899, 0.5501], ["H", "2i", 0.4194, 0.804, 0.3864], ["H", "2i", 0.4781, 0.8513, 0.7396], ["Zn", "2i", 0.3867, 0.9515, 0.9465], ["C", "2i", 0.0339, 0.7088, 0.9552], ["C", "2i", 0.0601, 0.0678, 0.6889], ["C", "2i", 0.076, 0.0463, 0.4857], ["C", "2i", 0.1152, 0.2623, 0.0938], ["C", "2i", 0.1425, 0.5698, 0.8312], ["C", "2i", 0.1265, 0.0391, 0.7923], ["C", "2i", 0.1479, 1.0172, 0.5974], ["C", "2i", 0.1236, 0.3218, 0.1791], ["C", "2i", 0.1648, 0.6228, 0.9183], ["C", "2i", 0.2004, 0.4725, 0.4485], ["C", "2i", 0.2268, 0.568, 0.331], ["C", "2i", 0.2526, 0.5046, 0.5385], ["C", "2i", 0.2599, 0.1697, 0.0575], ["C", "2i", 0.2999, 0.9356, 0.6163], ["C", "2i", 0.3087, 0.6895, 0.3068], ["C", "2i", 0.3595, 0.9126, 0.7216], ["C", "2i", 0.355, 0.7102, 0.4037], ["C", "2i", 0.3516, 0.7951, 0.1825], ["O", "2i", 0.2267, 0.0931, 0.0048], ["O", "2i", 0.2829, 0.7911, 0.0989], ["O", "2i", 0.4033, 0.1738, 0.0832], ["O", "2i", 0.4556, 0.884, 0.1687], ["S", "2i", 0.2179, 0.3784, 0.6879], ["S", "2i", 0.3149, 0.46, 0.7868]], "relaxed_in": "r²SCAN+rVV10", "starting_structure": "a measured one from the Crystallography Open Database"}, "values": {"filled_shells": {"N 2p": {"electrons_per_atom": 3.6, "centre_eV": -4.08, "lower_mark_eV": -9.9, "upper_mark_eV": -0.9}, "H 1s": {"electrons_per_atom": 0.7, "centre_eV": -5.98, "lower_mark_eV": -10.2, "upper_mark_eV": -3.2}, "Zn 3d": {"electrons_per_atom": 10.0, "centre_eV": -4.47, "lower_mark_eV": -6.0, "upper_mark_eV": -2.6}, "C 2p": {"electrons_per_atom": 2.6, "centre_eV": -5.16, "lower_mark_eV": -9.6, "upper_mark_eV": -1.5}, "O 2p": {"electrons_per_atom": 4.8, "centre_eV": -3.39, "lower_mark_eV": -7.5, "upper_mark_eV": -0.8}, "S 3p": {"electrons_per_atom": 3.8, "centre_eV": -2.82, "lower_mark_eV": -6.8, "upper_mark_eV": -0.1}}, "shares_within_0.3_eV_of_the_valence_band_top_percent": {"S 3p": 37, "C 2p": 32, "O 2p": 19, "N 2p": 6, "Zn 3d": 3, "the rest": 4}, "shares_within_0.3_eV_of_the_conduction_band_bottom_percent": {"C 2p": 68, "N 2p": 14, "O 2p": 5, "S 3p": 4, "H 1s": 1, "the rest": 7}, "shares_of_the_highest_filled_state_percent": {"C 2p": 44, "S 3p": 42, "O 2p": 6, "N 2p": 5, "the rest": 3}, "shares_of_the_lowest_empty_state_percent": {"C 2p": 66, "N 2p": 16, "S 3p": 6, "O 2p": 3, "H 1s": 1, "the rest": 7}}, "ground_state": {"method": "r²SCAN+rVV10", "program": "our DFT code", "energy_above_hull_meV_per_atom": 241, "magnetic_order": "none"}, "notes_on_the_results": {"notes": ["What a shell has below the lowest energy that is counted, as in the 2s bands of N, O and F, is left out, so its count can be short. That limit may run through a band here, so the marks and centres of H 1s may depend on it.", "The remaining notes are on the crystal's structure and ground state.", "Its volume ends 8% smaller than in the measured structure from which it began. The calculation leaves out thermal and zero-point expansion."]}, "run_times": {"this_property": ["Our DFT code, r²SCAN+rVV10 single point with density of states (80 atoms, 36 k-points, 210-point k-mesh for the density of states): 4.7 min on 16 vCPUs (AMD EPYC)."]}}